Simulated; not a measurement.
{"formula": "YAuTe2", "space_group": "Amm2", "property": "Bader charges", "method": {"name": "r²SCAN+rVV10, with Bader's analysis of the density", "program": "our DFT code", "known_error": "In our tests on over 100 crystals, our DFT code's and VASP's mean charges of an element differed by 0.01 e in the median, and by about 0.3 e at most, in perchlorates, where our DFT code's match a calculation with all the electrons."}, "notes": ["Sites are numbered by element in the order of the structure's list, and are given only where an element's atoms differ by 0.05 e or more.", "A Bader charge is not an oxidation state: in a salt it's usually smaller, and in an alloy it also counts how the atoms share the space.", "Our own script averages the atoms' charges, and gives any maximum of the density on a bond between two like atoms of a non-metal or metalloid to those atoms.", "Electrons between the atoms, as in an electride, count as an atom's unless the density has a maximum there.", "The values leave out spin–orbit coupling."], "structure": {"cell": {"a": 4.051, "b": 4.036, "c": 13.188}, "sites": [["Y", "2a", 0, 0, 0], ["Au", "2b", 0.5, 0, 0.1843], ["Te", "2a", 0, 0, 0.6827], ["Te", "2b", 0.5, 0, 0.4094]], "relaxed_in": "r²SCAN+rVV10", "starting_structure": "a calculated one from the Alexandria database"}, "values": {"mean_charges_e": {"Y": 1.81, "Au": -0.46, "Te": -0.67}, "charges_of_unlike_sites_e": {"Te1": -0.26, "Te2": -1.09}, "mean_basin_volumes_Å3": {"Y": 15.9, "Au": 24.1, "Te": 33.9}}, "ground_state": {"method": "r²SCAN+rVV10", "program": "our DFT code", "energy_above_hull_meV_per_atom": 43, "magnetic_order": "none"}, "run_times": {"this_property": ["Our DFT code, r²SCAN+rVV10 single point with Bader charges (4 atoms, 1,944 k-points): 17 s on 16 vCPUs (AMD EPYC)."]}}